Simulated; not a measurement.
{"series": "Ions by the loss of NMe2 from M(NH2)(NMe2), in the gas", "what_changes": "the central atom, M", "about": "These values are gathered from the members' own records, and the series may have further members that aren't given here. A pair of members is compared in the methods that have both. The methods disagree on it if two put it in opposite orders, each by more than any stated margin, and it's otherwise too close to tell if one is within that margin. Signs are counted likewise. A percentage is null where the mean size is within the margin. Agreement between methods doesn't show that they're right.", "quantities": [{"quantity": "the threshold at 0 K of dissociative attachment, with the electron on what is lost, in eV", "methods_and_checks": ["A threshold is the least energy that an electron has to bring for the parts at rest, with no barrier or resonance calculated, and a negative one means that the step gives out energy. Single points in PySCF, in a triple-zeta basis with diffuse functions (quadruple zeta for CCSD(T)), on ωB97X-D3(BJ) structures, with a shared spin–orbit shift and, unless the value is vertical, zero-point energy. A member may never have been made. Each ion has the lowest form that any start reached. Other isomers weren't searched for, and may lie lower. Thresholds of attachment aren't checked against measurements."], "members": [{"member": "e⁻ + Ti(NH2)(NMe2) → Ti(NH2) + NMe2⁻", "note": "Ti(NH2)(NMe2) keeps 1 imaginary mode, of up to 124i cm⁻¹, which pushing the atoms that way didn't remove.", "ωB97M-V": 3.0, "PBE0-D3(BJ)": 3.04, "r²SCAN-D4": 3.09, "B2GP-PLYP-D3(BJ)": 3.15, "CCSD(T)": 3.3}, {"member": "e⁻ + Zr(NH2)(NMe2) → Zr(NH2) + NMe2⁻", "note": "The methods disagree on the spin of Zr(NH2)(NMe2): the triplet is lower in PBE0-D3(BJ) and r²SCAN-D4, by up to 0.04 eV. The relaxed Zr(NH2)(NMe2) is taken as the singlet in every method. The methods disagree on the spin of Zr(NH2): the quartet is lower in PBE0-D3(BJ) and r²SCAN-D4, by up to 0.06 eV. The relaxed Zr(NH2) is taken as the doublet in every method. Its own record has more doubts.", "ωB97M-V": 3.24, "PBE0-D3(BJ)": 3.43, "r²SCAN-D4": 3.38, "B2GP-PLYP-D3(BJ)": 3.4, "CCSD(T)": 3.29}, {"member": "e⁻ + Hf(NH2)(NMe2) → Hf(NH2) + NMe2⁻", "ωB97M-V": 3.41, "PBE0-D3(BJ)": 3.45, "r²SCAN-D4": 3.27, "B2GP-PLYP-D3(BJ)": 3.61, "CCSD(T)": 3.53}, {"member": "e⁻ + Si(NH2)(NMe2) → Si(NH2) + NMe2⁻", "ωB97M-V": 3.31, "PBE0-D3(BJ)": 3.19, "r²SCAN-D4": 3.07, "B2GP-PLYP-D3(BJ)": 3.28, "CCSD(T)": 3.28}], "agreement": {"margin": 0.05, "all methods": {"on_each_member's_sign": {"agree": 4, "disagree": 0}, "on_each_pair's_order": {"agree": 2, "disagree": 2, "too_close_to_tell": 2}}, "PBE0-D3(BJ) against ωB97M-V": {"on_each_member's_sign": {"agree": 4, "disagree": 0}, "on_each_pair's_order": {"agree": 4, "disagree": 1, "too_close_to_tell": 1}, "mean_difference": 0.0375, "mean_absolute_difference_as_percent_of_the_mean_size": 3.0, "mean_absolute_difference_in_changes_between_members_as_percent_of_their_mean_size": 71.5}, "r²SCAN-D4 against ωB97M-V": {"on_each_member's_sign": {"agree": 4, "disagree": 0}, "on_each_pair's_order": {"agree": 3, "disagree": 2, "too_close_to_tell": 1}, "mean_difference": -0.0375, "mean_absolute_difference_as_percent_of_the_mean_size": 4.7, "mean_absolute_difference_in_changes_between_members_as_percent_of_their_mean_size": 105.4}, "B2GP-PLYP-D3(BJ) against ωB97M-V": {"on_each_member's_sign": {"agree": 4, "disagree": 0}, "on_each_pair's_order": {"agree": 5, "disagree": 1}, "mean_difference": 0.12, "mean_absolute_difference_as_percent_of_the_mean_size": 4.2, "mean_absolute_difference_in_changes_between_members_as_percent_of_their_mean_size": 53.8}, "CCSD(T) against ωB97M-V": {"on_each_member's_sign": {"agree": 4, "disagree": 0}, "on_each_pair's_order": {"agree": 3, "disagree": 0, "too_close_to_tell": 3}, "mean_difference": 0.11, "mean_absolute_difference_as_percent_of_the_mean_size": 3.9, "mean_absolute_difference_in_changes_between_members_as_percent_of_their_mean_size": 81.5}}}, {"quantity": "the threshold at 0 K of dissociative ionisation, in eV", "methods_and_checks": ["A threshold is the least energy that an electron has to bring for the parts at rest, with no barrier or resonance calculated, and a negative one means that the step gives out energy. Single points in PySCF, in a triple-zeta basis with diffuse functions (quadruple zeta for CCSD(T)), on ωB97X-D3(BJ) structures, with a shared spin–orbit shift and, unless the value is vertical, zero-point energy. A member may never have been made. Each ion has the lowest form that any start reached. Other isomers weren't searched for, and may lie lower. The check that follows covers only the members that are marked as within it. On 16 measured thresholds of dissociative ionisation (of halomethanes, three hydrides and three carbonyls), ωB97M-V is off by a mean of 0.25 eV (2.1%), which passes the limit of 3% that was set beforehand, as do its trends."], "members": [{"member": "e⁻ + Ti(NH2)(NMe2) → Ti(NH2)⁺ + NMe2 + 2 e⁻", "note": "ωB97M-V is 0.47 eV from CCSD(T) for this value, so the main value is unsure. Ti(NH2)(NMe2) keeps 1 imaginary mode, of up to 124i cm⁻¹, which pushing the atoms that way didn't remove.", "ωB97M-V": 9.62, "PBE0-D3(BJ)": 9.73, "r²SCAN-D4": 9.89, "B2GP-PLYP-D3(BJ)": 9.83, "CCSD(T)": 10.1}, {"member": "e⁻ + Zr(NH2)(NMe2) → Zr(NH2)⁺ + NMe2 + 2 e⁻", "note": "The methods disagree on the spin of Zr(NH2)(NMe2): the triplet is lower in PBE0-D3(BJ) and r²SCAN-D4, by up to 0.04 eV. The relaxed Zr(NH2)(NMe2) is taken as the singlet in every method. In ωB97M-V, Zr(NH2)(NMe2) is a mixture of spins (⟨S²⟩ is 0.56, against 0.00 for a pure singlet), and no energy is corrected for that.", "ωB97M-V": 9.78, "PBE0-D3(BJ)": 9.72, "r²SCAN-D4": 9.66, "B2GP-PLYP-D3(BJ)": 9.87, "CCSD(T)": 10.03}, {"member": "e⁻ + Hf(NH2)(NMe2) → Hf(NH2)⁺ + NMe2 + 2 e⁻", "note": "In ωB97M-V, Hf(NH2)⁺ is a mixture of spins (⟨S²⟩ is 0.18, against 0.00 for a pure singlet), and no energy is corrected for that.", "ωB97M-V": 10.13, "PBE0-D3(BJ)": 10.1, "r²SCAN-D4": 9.88, "B2GP-PLYP-D3(BJ)": 10.34, "CCSD(T)": 10.36}, {"member": "e⁻ + Si(NH2)(NMe2) → Si(NH2)⁺ + NMe2 + 2 e⁻", "ωB97M-V": 10.41, "PBE0-D3(BJ)": 10.55, "r²SCAN-D4": 10.5, "B2GP-PLYP-D3(BJ)": 10.53, "CCSD(T)": 10.61}], "agreement": {"margin": 0.05, "all methods": {"on_each_member's_sign": {"agree": 4, "disagree": 0}, "on_each_pair's_order": {"agree": 4, "disagree": 1, "too_close_to_tell": 1}}, "PBE0-D3(BJ) against ωB97M-V": {"on_each_member's_sign": {"agree": 4, "disagree": 0}, "on_each_pair's_order": {"agree": 5, "disagree": 0, "too_close_to_tell": 1}, "mean_difference": 0.04, "mean_absolute_difference_as_percent_of_the_mean_size": 0.9, "mean_absolute_difference_in_changes_between_members_as_percent_of_their_mean_size": 27.2}, "r²SCAN-D4 against ωB97M-V": {"on_each_member's_sign": {"agree": 4, "disagree": 0}, "on_each_pair's_order": {"agree": 4, "disagree": 1, "too_close_to_tell": 1}, "mean_difference": -0.0025, "mean_absolute_difference_as_percent_of_the_mean_size": 1.8, "mean_absolute_difference_in_changes_between_members_as_percent_of_their_mean_size": 65.1}, "B2GP-PLYP-D3(BJ) against ωB97M-V": {"on_each_member's_sign": {"agree": 4, "disagree": 0}, "on_each_pair's_order": {"agree": 5, "disagree": 0, "too_close_to_tell": 1}, "mean_difference": 0.157, "mean_absolute_difference_as_percent_of_the_mean_size": 1.6, "mean_absolute_difference_in_changes_between_members_as_percent_of_their_mean_size": 16.5}, "CCSD(T) against ωB97M-V": {"on_each_member's_sign": {"agree": 4, "disagree": 0}, "on_each_pair's_order": {"agree": 5, "disagree": 1}, "mean_difference": 0.29, "mean_absolute_difference_as_percent_of_the_mean_size": 2.9, "mean_absolute_difference_in_changes_between_members_as_percent_of_their_mean_size": 31.6}}}, {"quantity": "the threshold at 0 K of dissociative attachment, with the electron on what remains, in eV", "methods_and_checks": ["A threshold is the least energy that an electron has to bring for the parts at rest, with no barrier or resonance calculated, and a negative one means that the step gives out energy. Single points in PySCF, in a triple-zeta basis with diffuse functions (quadruple zeta for CCSD(T)), on ωB97X-D3(BJ) structures, with a shared spin–orbit shift and, unless the value is vertical, zero-point energy. A member may never have been made. Each ion has the lowest form that any start reached. Other isomers weren't searched for, and may lie lower. Thresholds of attachment aren't checked against measurements."], "members": [{"member": "e⁻ + Ti(NH2)(NMe2) → Ti(NH2)⁻ + NMe2", "note": "Ti(NH2)(NMe2) keeps 1 imaginary mode, of up to 124i cm⁻¹, which pushing the atoms that way didn't remove.", "ωB97M-V": 2.74, "PBE0-D3(BJ)": 2.88, "r²SCAN-D4": 3.01, "B2GP-PLYP-D3(BJ)": 2.94, "CCSD(T)": 2.95}, {"member": "e⁻ + Zr(NH2)(NMe2) → Zr(NH2)⁻ + NMe2", "note": "The methods disagree on the spin of Zr(NH2)(NMe2): the triplet is lower in PBE0-D3(BJ) and r²SCAN-D4, by up to 0.04 eV. The relaxed Zr(NH2)(NMe2) is taken as the singlet in every method. In ωB97M-V, Zr(NH2)(NMe2) is a mixture of spins (⟨S²⟩ is 0.56, against 0.00 for a pure singlet), and no energy is corrected for that. Its own record has more doubts.", "ωB97M-V": 3.28, "PBE0-D3(BJ)": 3.25, "r²SCAN-D4": 3.2, "B2GP-PLYP-D3(BJ)": 3.47, "CCSD(T)": 3.35}, {"member": "e⁻ + Si(NH2)(NMe2) → Si(NH2)⁻ + NMe2", "note": "The singlet of Si(NH2)⁻ lies too close to its triplet to be sure of its spin.", "ωB97M-V": 3.85, "PBE0-D3(BJ)": 3.48, "r²SCAN-D4": 3.31, "B2GP-PLYP-D3(BJ)": 3.79, "CCSD(T)": 3.76}], "agreement": {"margin": 0.05, "all methods": {"on_each_member's_sign": {"agree": 3, "disagree": 0}, "on_each_pair's_order": {"agree": 3, "disagree": 0}}, "PBE0-D3(BJ) against ωB97M-V": {"on_each_member's_sign": {"agree": 3, "disagree": 0}, "on_each_pair's_order": {"agree": 3, "disagree": 0}, "mean_difference": -0.0867, "mean_absolute_difference_as_percent_of_the_mean_size": 5.5, "mean_absolute_difference_in_changes_between_members_as_percent_of_their_mean_size": 45.9}, "r²SCAN-D4 against ωB97M-V": {"on_each_member's_sign": {"agree": 3, "disagree": 0}, "on_each_pair's_order": {"agree": 3, "disagree": 0}, "mean_difference": -0.117, "mean_absolute_difference_as_percent_of_the_mean_size": 9.0, "mean_absolute_difference_in_changes_between_members_as_percent_of_their_mean_size": 73.0}, "B2GP-PLYP-D3(BJ) against ωB97M-V": {"on_each_member's_sign": {"agree": 3, "disagree": 0}, "on_each_pair's_order": {"agree": 3, "disagree": 0}, "mean_difference": 0.11, "mean_absolute_difference_as_percent_of_the_mean_size": 4.6, "mean_absolute_difference_in_changes_between_members_as_percent_of_their_mean_size": 23.4}, "CCSD(T) against ωB97M-V": {"on_each_member's_sign": {"agree": 3, "disagree": 0}, "on_each_pair's_order": {"agree": 3, "disagree": 0}, "mean_difference": 0.0633, "mean_absolute_difference_as_percent_of_the_mean_size": 3.7, "mean_absolute_difference_in_changes_between_members_as_percent_of_their_mean_size": 27.0}}}]}